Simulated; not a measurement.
{"formula": "Ba4RhPd", "space_group": "C2/c", "property": "plasma frequency and Fermi velocity", "method": {"name": "r²SCAN+rVV10", "program": "The DFT code and BoltzTraP2 26.3.1", "known_error": "In our tests on 28 metals, its plasma frequencies missed the measured ones by 13% in the median and were mostly too high, most of all in the magnets Fe and FeSn, at 1.7 and 2.6 times the measured."}, "notes": ["BoltzTraP2 interpolated the bands from 2471 irreducible k-points. The sums over the Fermi surface are at 300 K, without spin–orbit coupling. The plasma frequency is Drude's, unscreened. All electrons are taken to have one mean free path λ, which isn't calculated. Correlations that make electrons heavier are left out.", "These are the figures of the magnetic order that is given, and can change much with that order."], "caution": "Some of these results are doubtful; see the notes after them.", "values": {"plasma_frequency_eV": 1.82, "rms_fermi_velocity_1e5_m_per_s": 3.29, "resistivity_times_mean_free_path_1e-16_ohm_m2": 51.9, "lowest_plasma_frequency_eV": 1.68, "highest_plasma_frequency_eV": 1.99, "resistivity_times_mean_free_path_along_best_axis_1e-16_ohm_m2": 44.0, "resistivity_times_mean_free_path_along_worst_axis_1e-16_ohm_m2": 58.8}, "structure": {"cell": {"a": 9.091, "b": 17.717, "c": 7.722, "beta": 125.84}, "sites": [["Ba", "8f", 0.2371, 0.1844, 0.2465], ["Ba", "8f", 0.2437, 0.0523, 0.7408], ["Rh", "4e", 0, 0.0832, 0.25], ["Pd", "4e", 0, 0.5734, 0.25]], "relaxed_in": "r²SCAN+rVV10", "starting_structure": "a calculated one from the Alexandria database"}, "ground_state": {"method": "r²SCAN+rVV10", "program": "dft", "energy_above_hull_meV_per_atom": 32, "magnetic_order": "antiferromagnetic"}, "notes_on_the_results": {"notes": ["The plasma frequency is 1.99 eV along a, 1.78 normal to the ab plane and 1.68 along b, with a root mean square of 1.82. On their own k-mesh, these sums have 0.49 states per eV and atom at the Fermi level.", "The resistivity times λ is 44.0 × 10⁻¹⁶ Ω m² along a, 55.3 normal to the ab plane and 58.8 along b, with a harmonic mean of 51.9.", "These figures aren't quite converged: between the two densest k-meshes that were used, the lowest, the middle and the highest plasma frequency differ by 0.08, 0.03 and 0.01 eV, and their root mean square by 2%.", "The remaining notes are on the crystal's structure and ground state.", "Each spin is spread over several atoms or lies between them. The spin density's absolute value adds up to 0.92 μB per formula unit, and the moments within atomic spheres, without their signs, to 0.06. The state that counts as parallel spins has a net moment of 0.68 μB per formula unit. DFT often gives a metal weak moments that the real one lacks, so this one's may not be real.", "In its magnetic order, a distortion strains the crystal by up to 0.8% and shifts atoms by up to 0.03 Å, which is averaged out in the structure that is given.", "Another opposed order of its spins, which wasn't relaxed, may lie as low, and would have somewhat different moments and bands."]}, "run_times": {"this_property": ["r²SCAN+rVV10 single point with band energies, 17 runs (24 atoms, 96 k-points, spin-polarised): from 3.5 min (bands at 127 k-points) to 16 min (bands at 324 k-points) on 16 vCPUs (Intel Xeon), summing to 2.2 h.", "BoltzTraP2, band interpolation and Boltzmann transport, 5 runs (24 atoms): from 4 s (18 bands, 42 irreducible k-points) to 35 s (20 bands, 2,471 irreducible k-points) on 16 vCPUs (AMD EPYC), summing to 55 s.", "Together these used 36 vCPU-hours."]}}